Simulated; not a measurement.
{"material": "amorphous Zn₅₆Sn₄₄ oxide", "nominal_atomic_percent": {"O": 59.02, "Sn": 18.03, "Zn": 22.95}, "how_its_cells_were_made": "The learned potential PET-MAD-S 1.6 cooled 6 melts of about 100 atoms (starting temperature 3100 to 3600 K) at 69 to 220 K/ps, with its pressure corrected to DFT's, to 45% of their starting temperature, and then to 300 K in a few ps. VASP, in r²SCAN+rVV10 without spin, then relaxed each glass's atoms and volume at 0 K. Springs kept the hot anions from pairing. So fast a quench leaves more disorder than a real glass has, and the composition may really crystallise or unmix.", "cell": "Number 3 of 6. One cell's values scatter about the glass's.", "atoms_in_the_cell": {"O": 59, "Sn": 18, "Zn": 23}, "structure": {"method": "A learned potential's quench, last relaxed in r²SCAN+rVV10 by our DFT code.", "cubic_cell_side_angstrom": 10.703, "positions_angstrom": {"O": [[0.63, 10.1, 8.17], [8.61, 1.06, 9.84], [6.38, 2.78, 0.02], [8.16, 9.39, 5.57], [9.45, 1.6, 7.13], [1.77, 8.8, 5.96], [7.43, 7.76, 1.12], [5.0, 0.34, 1.81], [6.69, 5.96, 8.88], [7.28, 10.22, 2.8], [4.27, 2.34, 3.87], [10.46, 9.7, 0.78], [4.13, 1.24, 9.05], [3.78, 3.16, 1.06], [6.68, 0.41, 7.54], [8.94, 7.6, 3.63], [9.42, 3.46, 0.01], [1.26, 1.11, 10.29], [6.96, 4.5, 4.97], [4.64, 8.17, 1.85], [1.05, 1.76, 5.2], [5.29, 5.53, 6.6], [10.65, 7.08, 7.64], [4.06, 4.78, 9.12], [2.87, 0.47, 6.45], [6.14, 10.19, 10.34], [6.99, 2.38, 2.52], [6.87, 3.32, 7.93], [3.19, 9.42, 8.14], [0.37, 6.68, 1.97], [3.59, 4.87, 4.0], [9.54, 6.28, 10.44], [9.67, 1.4, 1.88], [6.11, 7.22, 3.94], [5.24, 8.29, 6.93], [1.37, 2.48, 8.12], [9.34, 0.74, 4.45], [6.77, 1.67, 5.08], [1.72, 1.23, 2.64], [4.21, 2.97, 6.6], [3.08, 7.45, 4.26], [1.52, 7.65, 9.96], [9.51, 4.25, 7.69], [0.24, 9.49, 3.94], [4.97, 10.04, 4.7], [9.75, 3.41, 4.73], [2.83, 6.71, 7.37], [4.6, 7.72, 9.81], [8.7, 8.82, 9.24], [0.51, 6.46, 4.83], [1.07, 4.62, 10.28], [5.92, 5.4, 2.07], [8.86, 4.96, 2.51], [1.63, 4.32, 6.29], [8.0, 6.77, 6.41], [3.07, 9.99, 0.02], [3.13, 6.14, 1.39], [0.75, 3.83, 2.6], [2.06, 8.84, 2.03]], "Sn": [[8.06, 0.6, 6.12], [10.39, 4.97, 1.08], [0.01, 2.01, 3.42], [8.96, 9.59, 3.68], [5.64, 0.88, 3.61], [0.09, 3.08, 6.55], [3.11, 7.95, 0.48], [1.5, 10.61, 1.19], [1.52, 8.18, 7.99], [6.15, 9.32, 1.4], [3.75, 9.33, 6.06], [1.21, 7.79, 3.48], [7.24, 5.05, 6.91], [4.41, 6.48, 3.01], [2.27, 0.62, 8.51], [7.53, 6.48, 2.72], [8.15, 2.08, 0.83], [4.7, 6.62, 8.15]], "Zn": [[9.76, 7.12, 5.96], [6.68, 8.01, 5.65], [10.44, 5.6, 8.82], [10.54, 7.85, 0.37], [7.84, 7.22, 9.87], [5.58, 3.58, 1.73], [5.41, 1.87, 7.58], [0.49, 2.78, 9.95], [3.01, 4.7, 0.09], [3.06, 2.03, 5.36], [5.01, 4.08, 5.15], [4.64, 9.72, 9.32], [0.96, 10.52, 5.59], [10.37, 5.07, 3.88], [2.45, 5.92, 5.53], [7.86, 3.11, 4.11], [10.01, 10.26, 9.64], [8.56, 2.63, 8.61], [5.93, 4.19, 9.5], [2.94, 3.92, 7.73], [2.83, 3.29, 2.76], [4.6, 1.46, 0.24], [7.48, 10.2, 8.98]]}}, "density": {"method": "The volume that VASP's r²SCAN+rVV10 gave after the learned potential's quench.", "known_error": "It was 4% from the measured density (root mean square) in 45 oxide glasses and dense films.", "g_per_cm3": 6.21}, "thermal_conductivity": {"method": "Calculated by the harmonic theory of Allen and Feldman, in r²SCAN+rVV10 without spin, by our plane-wave PAW DFT code. That relaxed the cell's atoms again at its volume, to 0.003 eV/Å, and found its force constants by perturbation theory, at 500 eV and Γ. They were interpolated to 4×4×4 wavevectors, with the long-ranged forces of the Born charges. A mode's diffusivity sums its couplings to the others by the heat flux, and we gave that sum's delta function a Gaussian's standard deviation of 1 meV, which is four spacings of the lower half of the modes. The modes have Bose–Einstein statistics, and the structure is frozen at every temperature. Anharmonicity, the long free paths of sound waves, any electrons' heat and a film's interfaces are left out.", "known_error": "It usually reads low, and it failed its check on films. For about 55 bulk oxide glasses at room temperature, it gave a median 0.8 of the measured value, and 0.65 to 1.1 for eight in ten. About a quarter of those were measured as diffusivities, which we multiplied by our own heat capacities. For 19 oxide and nitride films the median was 0.8 too, but that range was 0.5 to 1.6, and it predicted the changes between one laboratory's films no better than assuming none. In–Zn and In–Ga–Zn oxides read 0.45 to 0.75, and no oxide of Hf or Zr could be checked. Other temperatures are nearly unchecked, and the cold values can be much lower still, as Si₃N₄'s was at 100 K.", "at_300_k_w_per_m_k": 0.769, "along_x_y_and_z_at_300_k_w_per_m_k": [0.763, 0.786, 0.758], "by_temperature_w_per_m_k": {"100 K": 0.442, "150 K": 0.574, "200 K": 0.664, "250 K": 0.726, "300 K": 0.769, "400 K": 0.822, "500 K": 0.85, "600 K": 0.867}}, "dielectric_response": {"method": "Perturbation theory in r²SCAN+rVV10 by our DFT code, on a shifted 2×2×2 mesh, with the ions' part from the harmonic modes at Γ. One soft mode can dominate that part in a cell.", "known_error": "These weren't themselves checked against measurements. In 356 oxide cells both constants were a median 2% above those of a method in VASP, whose static constant erred by about 25% against measured oxides. That one was 1.6 to 1.8 times too high for five of nine films with much La or Zr, and only 0.4 to 0.6 of the four highest measured constants, those of Nb₂O₅, SrTa₂O₆, LaLuO₃ and a bismuth borate.", "electronic_dielectric_constant": 4.32, "static_dielectric_constant": 17.3, "mean_born_charges_e": {"O": -2.06, "Sn": 3.96, "Zn": 2.19}}, "notes_on_the_results": {"remarks": ["1 of the 6 melts showed Bragg peaks at first, and ended amorphous only when cooled again, faster."]}, "run_times": ["r²SCAN+rVV10 relaxation, perturbation theory with a field and Allen–Feldman sums in our DFT code (100 atoms): 666 s on 16 vCPUs (AMD EPYC)."]}